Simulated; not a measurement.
{"film": "amorphous In–Ga–Zn oxide (In:Ga:Zn = 3:2:1)", "defect": "one H in an oxygen vacancy", "method": "Plane-wave PAW DFT in VASP 6.6.1, with the potentials In_d, Ga_d_GW, Zn, O and H, at 450 eV, in a periodic amorphous cell of about 72 metal atoms, made self-consistent at the one k-point (¼, ¼, ¼). Each run begins with a rough one in PBEsol, which in a charged cell gives a BRMIX warning, as it starts from neutral atoms. Every run is a single point at a structure that r²SCAN relaxed in our DFT code, in a cell that a learned potential had quenched. A defect's structure is a minimum from a search about one site. It needn't be the lowest there, nor its charge the stable one. The cell has one defect for about 100 O, and a uniform background cancels any charge. Its O are matched to the perfect film's by the least movement, which also names any vacant site, and a distance from the defect is from the nearest of that site and its H. r²SCAN and LAK are meta-GGAs, and HSE06 is a screened hybrid. A shift is a core electron's binding energy, as XPS sees it, less its element's mean in the perfect cell. An initial-state shift has no hole, and is that of the depth of r²SCAN's 1s level, for the metals too. A shift with the hole comes from the cost in total energy of taking an electron from one atom's O 1s, In 3d, Ga 2p or Zn 2p shell and out of the cell, while the valence electrons relax, without spin, and the atoms and the other core electrons are held. That cost less the 1s level's depth is set against its mean over eight O, or two atoms of that metal, drawn at random from the perfect cell, and the difference is added to the initial-state shift. A defect's cell is aligned with the perfect one on the levels of the half of the atoms that lie furthest from the defect. The atoms described are any hydroxyl's O, the nearest metal to any H on metal and, where electrons are trapped, the nearby metal or pair of metals whose spheres gain most s electrons in r²SCAN. Beside an H, those must also match the metals that hold the electrons in our DFT code. If that leaves no O or no metal, the most changed one is added, which is that within 4 Å whose 1s level the defect moves most, up or down. In, Ga and Zn count as bonded to O within 2.65, 2.35 and 2.5 Å, and to H within 2.45, 2.2 and 2.25, and H to O within 1.3.", "film's_making": "The film is modelled by 8 cubic, periodic and stoichiometric cells of 174 atoms, with no surface and no hydrogen of their own. A learned potential cooled each from a melt, at 10 K/ps from 1,900 to 700 K, at no pressure. r²SCAN relaxed the cells to zero pressure, though a cube keeps a shear stress of about 1 GPa, and aged them: it put a vacancy (neutral, and +2) or a proton at each O, or a hydride beside each metal atom, relaxed, undid that and relaxed again, and kept any form that was over 0.04 eV lower with no O–O or metal–metal bond. A wider search can still find lower ones. A sputtered or ALD film isn't made so, and its structure may differ.", "known_errors": "An initial-state shift can have the wrong sign beside a defect: in our first 450 or so defects, r²SCAN's hole added 0.4 to 1.0 eV at a hydroxyl, and took 0.3 to 1.0 eV from a metal with trapped electrons, 0.2 ± 0.1 from a hydride's metal and 0.1 ± 0.2 from an O beside a vacancy. Beside a charged defect that was alone, with no free carriers, the shifts would be roughly 0.2 eV higher for each positive charge and lower for each negative one, which can be 100% of them, and that isn't added. The few drawn atoms leave the zero of the shifts with a hole unsure by about 0.04 eV, or 8% of a shift of 0.5 eV. In five defects' cells, a cutoff of 600 eV or four k-points moved r²SCAN's shifts by at most 0.01 eV, or 2% of their mean size. Between gases, such shifts were within about 5% of those of PySCF with all electrons, though each metal had only two or three gases. No larger cell was tried, and no second code has repeated a film.", "lab_check": "Against hydroxyls' measured O 1s shifts in eight crystalline hydroxides and oxyhydroxides, r²SCAN's were 14% (0.16 eV) off on average, mostly too small, which passes our bar of 25%. LAK's and HSE06's were 12% off. In amorphous InGaZnO₄, ZnGa₂O₄ and ZnAl₂O₄, seven separations of O 1s from a metal's line, less the same in that metal's own oxide, were 92% (0.23 eV) off in r²SCAN, which misses that bar, though the sources themselves scatter by 0.1 to 0.3 eV. The shifts of metal–metal bonds in GaSe and InSe had the right sign and were 33% too small, but are too few for a test. No shift at a vacancy or a hydride was checked.", "series": "XPS shifts: single H atoms in oxygen vacancies in amorphous In–Ga–Zn oxide (In:Ga:Zn = 3:2:1)", "cell": {"name": "cell 3, site 118", "atoms_with_no_defect": "In36 Ga24 Zn12 O102", "side_Å": 12.99, "film's_density_g/cm³": 6.15}, "charge": "+1", "hydrogen_is": "H on metal", "metals_about_the_vacant_site_in_the_perfect_film": "In2GaZn", "atoms_within_4_Å_of_the_defect_or_described_below,_by_their_numbers_in_this_cell,_xyz_in_Å": "the vacant site: 2.40 -1.15 6.22; H 173: 0.00 0.00 0.00; O 85: 3.06 -2.56 -6.34; Ga 59: 0.22 -0.45 1.61; Zn 63: 0.83 -1.72 5.37; In 3: -1.49 0.70 -0.97; In 9: 4.08 -1.11 5.30; O 114: 2.15 -0.93 4.19; O 170: 1.26 -0.49 -4.86; Ga 44: 1.83 -2.40 -4.90; In 27: 2.48 1.15 -5.88; O 168: 1.79 0.62 1.64; O 89: 4.37 0.08 -5.66; O 115: -1.54 -1.23 1.70; O 167: -0.78 2.51 0.15; O 164: 1.33 -1.34 -1.91; O 158: -1.90 -1.42 -1.32; O 76: 3.58 1.07 5.09; In 29: 1.22 2.42 0.64; O 146: 0.46 -3.04 -6.02; O 125: -0.08 1.09 -2.65; O 72: 0.94 -2.15 1.70; O 92: 0.99 1.65 5.70; O 169: -0.81 -0.89 5.99; O 93: -3.02 1.08 0.55; O 154: 4.01 -2.86 3.97; Ga 39: -0.22 -2.35 -2.24; O 80: -0.37 0.50 3.20; O 137: 3.30 -2.16 -3.74; O 171: 0.86 -3.22 4.10; Ga 51: 1.39 0.11 -3.03; O 83: 2.89 1.72 -0.53; In 17: 1.82 1.18 3.76; In 15: -2.06 -2.74 0.40; In 22: 4.79 -3.17 -5.26; O 119: 5.83 -2.00 6.23; Ga 55: 2.42 -2.46 2.89; Zn 66: -0.79 -0.46 -5.07; In 19: -2.54 0.36 2.72; Ga 41: -2.42 2.87 0.94; In 8: 3.81 0.20 0.64; Ga 45: 3.99 -4.47 4.87; In 14: 0.66 -4.65 5.63; Zn 62: -0.83 0.84 5.13; O 95: -2.67 1.63 -2.45; O 107: -0.79 -3.78 -1.05", "about_this_form": ["The film doesn't go back once this defect is undone, so its changes include a lasting rearrangement."], "atoms": [{"line": "O 1s of atom 170", "is": "the most changed O within 4 Å", "neighbours_(and_how_many_O_each_metal_has)": "Ga at 1.93 Å (4 O), Ga at 1.99 Å (5 O), Zn at 2.06 Å (4 O), In at 2.29 Å (6 O)", "from_the_defect_Å": 2.32, "in_the_perfect_film": "Ga at 1.81 Å (4 O), Zn at 1.95 Å (4 O), In at 2.18 Å (6 O)", "moved_from_there_Å": 0.33, "initial-state_shift_in_r²SCAN_eV": 0.89, "of_which_the_change_from_the_perfect_film_eV": 0.93, "shift_with_the_hole_eV": {"r²SCAN": 0.81, "LAK": 0.83, "HSE06": 0.83}}, {"line": "Ga 2p of atom 59", "is": "the nearest metal to an H on metal", "neighbours": "O at 1.84, 1.90, 1.93 and 1.95 Å; H at 1.69 Å; nearest metal Zn at 2.93 Å", "from_the_defect_Å": 1.69, "in_the_perfect_film": "O at 1.85, 1.88, 1.91, 1.97 and 2.04 Å; nearest metal In at 2.98 Å", "moved_from_there_Å": 0.23, "initial-state_shift_in_r²SCAN_eV": -0.26, "of_which_the_change_from_the_perfect_film_eV": 0.22, "shift_with_the_hole_eV": {"r²SCAN": -0.45, "LAK": -0.45, "HSE06": -0.47}}], "other_atoms_within_4_Å": {"columns": "the atom (and its neighbours), its distance from the defect in Å, its initial-state shift in r²SCAN, and the change in that from the perfect film, in eV", "rows": ["O 85 (In2Ga, was InGa2) 1.61 -0.33 0.17", "Zn 63 (4 O) 1.88 0.28 0.29", "In 3 (5 O and 1 H, was 6 O) 1.91 0.11 0.14", "In 9 (7 O, was 6 O) 1.92 -0.14 0.06", "O 114 (In2GaZn, was InGa2Zn) 2.05 -0.19 -0.17", "Ga 44 (5 O, was 4 O) 2.32 0.28 0.42", "In 27 (6 O) 2.47 0.58 0.60", "O 168 (In3Ga, was In2Ga) 2.51 -0.05 0.22", "O 89 (In3Ga) 2.57 0.54 0.21", "O 115 (In2GaZn, was In3Ga) 2.61 -0.27 -0.20", "O 167 (In2Ga) 2.63 -0.05 0.15", "O 164 (Ga3) 2.68 0.55 0.13", "O 158 (In3Ga) 2.71 0.51 0.28", "O 76 (In4) 2.76 -0.27 0.22", "In 29 (5 O, was 6 O) 2.78 0.26 -0.14", "O 146 (In2GaZn, was In2Ga) 2.81 0.08 0.33", "O 125 (InGa2, was In2Ga2) 2.87 0.25 -0.45", "O 72 (InGa2Zn, was In2GaZn) 2.89 -0.28 -0.12", "O 92 (In2GaZn) 3.18 -0.03 -0.02", "O 169 (InZn3) 3.23 0.38 0.07", "O 93 (In3Ga) 3.25 -0.07 0.62", "O 154 (In2Ga2, was InGa2) 3.25 -0.05 -0.05", "Ga 39 (5 O) 3.26 0.60 0.33", "O 80 (In2GaZn) 3.26 -0.24 0.15", "O 137 (In2Ga2) 3.31 0.30 -0.06", "O 171 (InGaZn2) 3.33 -0.34 -0.32", "Ga 51 (4 O) 3.34 0.29 0.20", "O 83 (In2Ga, was In3Ga) 3.40 0.03 -0.01", "In 17 (6 O) 3.44 0.01 -0.05", "In 15 (5 O, was 6 O) 3.45 0.24 0.01", "In 22 (6 O) 3.47 -0.17 -0.13", "O 119 (In2GaZn) 3.53 -0.54 -0.52", "Ga 55 (6 O, was 5 O) 3.58 -0.51 -0.40", "Zn 66 (4 O) 3.68 0.18 0.43", "In 19 (6 O) 3.74 0.05 0.03", "Ga 41 (4 O, was 5 O) 3.87 -0.07 0.11", "In 8 (6 O) 3.87 -0.02 -0.10", "Ga 45 (4 O, was 5 O) 3.92 -0.08 0.22", "In 14 (5 O) 3.95 -0.16 0.07", "Zn 62 (5 O) 3.95 -0.20 0.14", "O 95 (In3Ga) 3.98 -0.06 -0.17", "O 107 (In2Ga2) 4.00 0.82 0.31"]}, "initial-state_shifts_in_r²SCAN_of_the_cell's_101_O": {"mean_change_from_the_perfect_film_of_the_24_within_4_Å_eV": 0.07, "greatest_eV": {"here": 0.89, "at_the_same_sites_in_the_perfect_film": 0.74}, "number_over_+0.8_eV": {"here": 2, "at_the_same_sites_in_the_perfect_film": 0}}, "rough_addition_to_the_shifts_beside_the_defect_if_it_were_alone,_with_no_background_or_free_carriers,_as_a_point_charge_in_the_film's_calculated_static_permittivity_eV": 0.19, "mean_seconds_for_one_hole_on_16_vCPUs,_with_the_last_two_starting_from_r²SCAN's_orbitals": {"the start in PBEsol": 250, "r²SCAN": 384, "LAK": 568, "HSE06": 3175}, "run_times": ["r²SCAN ground state, with core levels and field gradients, in VASP, 2 runs (174 atoms): 443 to 928 s each on 16 vCPUs (AMD EPYC).", "single points with a core hole in r²SCAN, then LAK, then HSE06, in VASP, 2 runs (174 atoms): 3,704 to 5,055 s each on 16 vCPUs (AMD EPYC).", "LAK ground state, with core levels and field gradients, in VASP (174 atoms): 551 s on 16 vCPUs (AMD EPYC).", "HSE06 ground state, with core levels and field gradients, in VASP (174 atoms): 2,347 s on 16 vCPUs (Intel Xeon)."]}